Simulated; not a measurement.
{"formula": "BaCo(PO4)2", "space_group": "C2/m", "property": "magnetic ground state among collinear orders", "method": {"name": "r²SCAN+U (U = 2.3 eV on Co)", "program": "dft", "known_error": "On oxides and halides with a U in our tests, it told rightly whether a magnet has a net moment or is an antiferromagnet in 158 of 184, missed measured ordered moments by 0.3 μB on average, and gave an order to 10 of 11 that really have none. Its competing phases and elements may have used any of our builds. Put on one zero, their energies agreed within 0.13 meV per atom in nine of ten, but about one magnetic run in fifty ended in another state."}, "notes": ["The moments are spins alone, and a site's is that within a sphere whose radius is about 0.4 of its atom's shortest bond.", "A label such as O1 counts that element's sites, in the structure's order.", "In our tests on oxides, the gap in r²SCAN with a U missed measured ones by 0.5 eV on average, and was about as often too wide as too narrow."], "caution": "Some of these results are doubtful; see the notes after them.", "structure": {"cell": {"a": 7.797, "b": 5.1, "c": 7.704, "beta": 95.92}, "sites": [["Ba", "2a", 0, 0, 0], ["Co", "2c", 0, 0, 0.5], ["P", "4i", 0.3744, 0, 0.6925], ["O", "4i", 0.2332, 0, 0.5372], ["O", "4i", 0.3188, 0, 0.8754], ["O", "8j", 0.0123, 0.2519, 0.3223]], "relaxed_in": "r²SCAN+U (U = 2.3 eV on Co)", "starting_structure": "a guess, made by putting other elements into a structure that a learned potential had relaxed, and scaling its cell"}, "values": {"magnetic_order": "antiferromagnetic", "kind_of_order_is_decided_in_this_method": true, "net_moment_μB_per_formula_unit": 0.0, "site_moments_μB": {"Co": [0.79, -0.79], "O1": [0.06, -0.06]}, "list_of_orders": [{"order": "the ground state's order (spins opposed in all of the Co–Co pairs at 4.66 Å and all at 7.70 Å)", "energy_meV_per_magnetic_atom": -11.6}, {"order": "spins opposed in all of the Co–Co pairs at 4.66 Å and none at 7.70 Å", "energy_meV_per_magnetic_atom": -11.6}, {"order": "spins opposed in half of the Co–Co pairs at 4.66 Å and none at 7.70 Å", "energy_meV_per_magnetic_atom": -8.5}, {"order": "spins opposed in half of the Co–Co pairs at 4.66 Å and all at 7.70 Å", "energy_meV_per_magnetic_atom": -8.5}, {"order": "parallel spins", "energy_meV_per_magnetic_atom": 0}]}, "ground_state": {"method": "r²SCAN+U", "program": "dft", "energy_above_hull_meV_per_atom": 79}, "notes_on_the_results": {"notes": ["By their coarse meshes of k-points, the list's energies can be several meV off.", "Spins are opposed in all of the Co–Co pairs at 4.66 Å and in none at 5.10 Å.", "This is the lowest state found from 11 collinear starts. The list's distances and energies, per Co, are from rougher runs with fewer k-points, on the structure relaxed from parallel spins. With the full k-points, and relaxed only where that promised a gain, this state lies 11.5 meV per Co below parallel spins. Relaxing this order promised next to no gain, so its structure is the one to which the parallel start relaxed. The list leaves out further states, from 0.0 up.", "The electrons with a U may settle in several states, and this is the lowest that a search found in this cell. A run that starts from free atoms' orbitals, with high parallel spins, ends instead in another insulating state with moments of 3.2 μB. That lies 61 meV per atom above the lowest state that a search of the orbitals finds, with both on a starting guess that a learned potential had relaxed and DFT hadn't."]}}